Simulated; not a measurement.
{"formula": "CaGa2Se4", "space_group": "I422", "property": "point defect", "of": {"defect": "Ca vacancy"}, "method": {"name": "HSE06 supercell at one k-point, with the atoms held where r²SCAN+rVV10 left them after a search in PBEsol, and corrected for its size", "program": "VASP 6.6.1, with our DFT code for the band gap and the permittivities, and pydefect 0.10.1 for the correction", "known_error": "This sort of defect wasn't checked systematically, but donors' levels deeper than 0.1 eV were 0.3 eV from measured ones on average, and anion vacancies' 0.5 eV; it binds localised holes less deeply than our study in r²SCAN, by up to 2 eV in the widest gaps."}, "notes": ["Charges from +4 to −2 were calculated, in a supercell of 56 atoms whose images lie 12.3 Å apart. There, at one mean-value k-point, away from Γ, VASP relaxed 33 defect structures with PBEsol, and then, with r²SCAN+rVV10, the best at each charge that the defect held. A relaxation stops, often at its first step in the second functional, once it is predicted to gain under 4 meV more in the first or 8 meV in the second, and that gain is counted. One that runs out of steps may have up to 50 meV left. The size correction (after Kumagai and Oba) uses a static permittivity of 11.6 to 18.2 by axis.", "Only the nearest neighbours are listed, so longer bonds may be left out.", "The remaining notes are on the crystal's structure and ground state.", "The gap in r²SCAN+rVV10 is typically 20 to 30% too narrow, by our tests."], "caution": "Some of these results are doubtful; see the notes after them.", "values": {"host_band_gap_eV": 2.63, "stable_charges": [0, -2], "transition_levels": [{"charges": "0/-2", "above_valence_band_eV": 0.69, "below_conduction_band_eV": 1.94}]}, "structure": {"cell": {"a": 7.487, "c": 6.196}, "sites": [["Ca", "2a", 0, 0, 0], ["Ga", "4c", 0, 0.5, 0], ["Se", "8j", 0.1749, 0.6749, 0.25]], "relaxed_in": "r²SCAN+rVV10", "starting_structure": "a calculated one from the Alexandria database"}, "ground_state": {"method": "r²SCAN+rVV10", "program": "our DFT code", "energy_above_hull_meV_per_atom": 34, "magnetic_order": "none"}, "notes_on_the_results": {"notes": ["VASP then ran HSE06 on four of the defect's structures and on the perfect cell, with the atoms held. Those are the states that were stable in r²SCAN or might become so, and the hybrid hasn't tested any other charge. The valence-band top is the perfect cell's highest level, moved by r²SCAN's step from its k-point to the true top, and the gap of 2.6 eV is HSE06's by our DFT code.", "As the Fermi level rises through the gap, the defect's charge goes from 0 to −2. (0/−2) lies 0.69 eV above the valence-band top and 1.94 eV below the conduction-band bottom. It takes more than one electron at once (negative U), and there the charge −1 lies 0.27 eV higher. No positive state was found to be stable in the gap.", "Counting from the valence-band top, the study from r²SCAN+rVV10's energies, in the same gap, has (0/−1) at 0.45 eV; (−1/−2) at 0.64 eV. That study's energy at a charge of −1 isn't plain r²SCAN's, whose self-interaction tends to spread a carrier. The trapped hole's energy is taken from its orbital, as calculated in the same structure without that carrier.", "At a charge of −2, its 8 nearest Se (at first 3.17 Å away) move about 0.05 Å outwards, and its 4 nearest Ga (at first 3.74 Å away) move about 0.1 Å inwards. At a charge of 0, one Se atom nearby moves 1.6 Å, and then has 1 Se at 2.45 Å and 2 Ga at 2.56 to 2.58 Å.", "With self-interaction taken out, the study in r²SCAN traps a hole 0.64 eV from the valence-band top, at a charge of −1. Methods can differ by half an eV or more on such a carrier, even on one structure.", "At a charge of +4, +2, +1 and 0 at least one starting structure didn't settle, or rearranged the whole cell, and is left out. At a charge of 0 or above, the vacancy's holes can bond the anions around it in many ways. So further starting structures brought those anions together, or moved one towards the empty site. The most promising new structures, if any, were also relaxed in r²SCAN+rVV10, and count where it finds them clearly lower. A still lower one isn't ruled out.", "HSE06 often makes so wide a gap too narrow, by a few tenths of an eV or, in the widest, by over 2 eV, so levels may lie further from one edge or both than is given, and one just inside the true gap may be missed.", "The remaining notes are on the crystal's structure and ground state.", "The crystal lies 34 meV per atom above another structure of this formula, a measured one (COD 1537523) in space group Fddd."]}, "run_times": {"this_property": ["Our DFT code, r²SCAN single point, 2 runs (7 atoms): 6 s (45 k-points) and 11 s (6×6×6 k-mesh) on 4 vCPUs (AMD EPYC).", "Our DFT code, r²SCAN single point with band energies, 4 runs (7 atoms): from 4 s (5×5×5 k-mesh, bands at 4 k-points) to 14 s (45 k-points, bands at 61 k-points) on 4 vCPUs (AMD EPYC), summing to 35 s.", "Our DFT code, HSE06 single point with band energies (7 atoms, 45 k-points, bands at 6 k-points): 69 s on 16 vCPUs (Intel Xeon).", "Our DFT code, r²SCAN DFPT Γ-point phonons, permittivity and Born charges with their ground state (7 atoms, 5×5×5 k-mesh, further k-points of its own for the field's response): 53 s on 16 vCPUs (Intel Xeon).", "pydefect, finite-size charge corrections, 39 runs: 2 to 4 s each on 4 vCPUs, summing to 91 s.", "Its runs, timed or not, include those on the perfect crystal, and the semilocal search for the defect's structures."]}}